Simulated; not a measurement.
{"formula": "Sr6AlSb2", "space_group": "P-62m", "property": "a calculation that gave no result", "of": {"calculation": "magnetocrystalline anisotropy", "settings": {"functional": "r2SCAN", "self-consistent": false}}, "method": {"name": "magnetocrystalline anisotropy, for the crystal as relaxed in r²SCAN+rVV10", "program": "dft"}, "caution": "The crystal's structure or ground state is in some doubt; see the notes after the results.", "structure": {"cell": {"a": 8.71, "c": 5.119}, "sites": [["Sr", "3f", 0.4125, 0, 0], ["Sr", "3g", 0.7463, 0, 0.5], ["Al", "1a", 0, 0, 0], ["Sb", "2d", "1/3", "2/3", 0.5]], "relaxed_in": "r²SCAN+rVV10", "starting_structure": "a calculated one from the Alexandria database"}, "ground_state": {"method": "r²SCAN+rVV10", "program": "dft", "energy_above_hull_meV_per_atom": 42, "magnetic_order": "ferromagnetic", "kind_of_order_is_decided_in_this_method": false}, "notes_on_the_results": {"notes": ["The anisotropy is not settled, since the spins' response to spin–orbit coupling could not be solved.", "The remaining notes are on the crystal's structure and ground state.", "The magnetic order is undecided, since a rougher run with opposed spins, which are slight within the atomic spheres, ended near or below parallel spins and wasn't followed up. DFT often gives a metal weak moments that the real one lacks, so this one's may not be real."]}, "run_times": {"this_calculation": ["r²SCAN single point with force-theorem magnetic anisotropy, stopped by an error (9 atoms, 200 k-points, spin-polarised): 80 s on 16 vCPUs (AMD EPYC)."]}}